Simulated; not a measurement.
{"formula": "Hf2PdZn3", "space_group": "Fmmm", "property": "optical response and colour of a metal", "method": {"name": "r²SCAN", "program": "dft", "known_error": "In our tests on 21 metals, its reflectance near 633 nm missed the measured one by 4 percentage points in the median, but by 19 to 28 in copper, TiN and AuAl₂, and in an earlier test by 38 in VN."}, "notes": ["The spectrum is that of independent particles, without local fields or spin–orbit coupling. The free electrons' damping isn't calculated, but taken as 0.1 eV. The transitions between bands are smeared by 0.1 eV, and their lifetimes, which would smooth peaks and dips, are left out.", "A reflectance is a flat surface's at normal incidence, and the colour is that of its mirror reflection in daylight. They and ε are means over polarisations. The film is free-standing and has that mean ε, and the sunlight is AM1.5G. The sphere is far smaller than the wavelength, and a value for a range is a mean over photon energy. The dip is the lowest clear local minimum from 390 to 750 nm, and its place is only rough.", "The lowest plasmon is taken as the first energy at which ε₁ rises through zero with an ε₂ under 2, or under 5 if that zero is sharp. The strongest peak of energy loss can lie far higher. Over 8 eV ε₁ often grazes zero, so the plasmon can be many eV wide, and another zero could have counted. Its energy hasn't been tested against measurement."], "values": {"unscreened_plasma_energy_of_free_electrons_eV": 4.56, "least_unscreened_plasma_energy_over_polarisations_eV": 3.26, "polarisation_of_plasmon_and_onset": "along a", "lowest_plasmon_eV": 15.07, "interband_onset_eV": null, "reflectance_percent": {"450 nm": 50, "550 nm": 57, "633 nm": 59, "650 nm": 58}, "permittivity_at_633_nm": {"ε1": -4.5, "ε2": 22}, "dip_in_reflectance": {"wavelength_nm": 740, "reflectance_percent": 54}, "interband_ε2": {"0.5 eV": 48, "0.75 eV": 28, "1 eV": 23, "1.25 eV": 24, "1.5 eV": 21, "2 eV": 21, "3 eV": 11, "5 eV": 9.3}, "plasmonic_quality_−ε1/ε2_at_633_nm": 0.2, "colour_CIELAB": {"L*": 80, "a*": 0, "b*": 6, "C*": 6}, "sunlight_absorbed_by_an_opaque_piece_percent": 41, "daylight_through_a_10_nm_film_percent": 26, "width_of_hyperbolic_range_eV": 0.0, "absorption_of_a_small_sphere_in_water_um2_per_um3": {"400 to 700 nm": 17, "700 to 1350 nm": 6.0}, "mean_interband_ε2_from_800_to_2500_nm": 26}, "structure": {"cell": {"a": 6.004, "b": 8.737, "c": 15.154}, "sites": [["Hf", "8f", 0.25, 0.25, 0.25], ["Hf", "8g", 0.2457, 0, 0], ["Pd", "8i", 0, 0, 0.1672], ["Zn", "8i", 0, 0, 0.3361], ["Zn", "16m", 0, 0.2472, 0.4181]], "relaxed_in": "r²SCAN", "starting_structure": "a calculated one from the Alexandria database"}, "ground_state": {"method": "r²SCAN", "program": "dft", "energy_above_hull_meV_per_atom": 54, "magnetic_order": "none"}, "notes_on_the_results": {"notes": ["The free electrons' plasma energy is 4.56 eV (6.1 along a, 3.8 along b and 3.3 along c). The plasmon is given for light polarised along a, where the crystal conducts best. That polarisation's ε₁ first rises through zero at 4.08 eV, but with an ε₂ of 6.1 that is too damped to count as a plasmon. The lowest zero that is sharp, or has little loss, is the plasmon at 15.07 eV.", "For light polarised along a, the ε₂ of the transitions between bands is already over 1 at 0.3 eV, the lowest energy that is looked at, so no onset is given. A clear window, in which it stays under 1 just above the plasmon, is looked for only where the plasmon lies under 5 eV.", "At 633 nm, by axis, ε is −16 + 26i along a, 0.83 + 19i along b and 2.1 + 20i along c. Depending on the polarisation, it reflects 71% along a, 52% along b and 52% along c, a contrast of 19 points.", "The absorption of a small sphere of it in water has no strong, clear peak between 0.5 and 5 eV, but rises to 50 μm² per μm³ by 5 eV. The sphere's plasmon needs ε₁ near −3.5 and a small ε₂.", "From 2.43 eV to 4.37 eV, ε₁ is negative for one polarisation and positive for another, and that is the widest of several such stretches. But to count as hyperbolic it has to be larger in size than ε₂ in both, and no such range is 0.05 eV wide. Within that stretch it comes nearest at 3.16 eV, where ε is −4.6 + 8.0i along a, 2.7 + 12i along b and 1.7 + 12i along c."]}, "run_times": {"this_property": ["r²SCAN single point with independent-particle optics (12 atoms, 300 k-points, 150-point k-mesh for the optics, 200 bands, k·p interpolation between the k-points): 4.4 min on 4 vCPUs (Intel Xeon)."]}}